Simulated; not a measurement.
{"formula": "Sc3TiCo8", "space_group": "R3m", "property": "orbital make-up of the electronic states", "method": {"name": "r²SCAN, with Löwdin's projections of the states", "program": "our DFT code", "known_error": "In our tests on 61 crystals, our DFT code and VASP agreed within 0.05 eV on a centre and 1 point on a share nine times in ten, but another choice of orbitals often changes a share by 10 to 60% of itself, and typically moves a centre by 0.1 eV, or by 0.3 for an early metal's d and 0.7 for a metal's p."}, "notes": ["Our DFT code projects the states on free atoms' orbitals, made orthogonal by Löwdin's method, and our own script averages over energy, so counts and shares are approximate.", "A shell's centre is the mean energy of the middle 80% of its filled states, over all its element's atoms, and its marks are the means around their 10% and 90% points. Its count includes its share of the bonds, so a formally empty shell has one too.", "Energies are from the Fermi level, and states are counted down to −12 eV, or −17 for Sc 3d and Ti 3d. A shell may have gaps between its marks, so its centre is a mean and needn't be a level. Weight in a distant band can pull a mark far out, and the centre too.", "Densities of states are of both spins, and are converged to about 5%, except beside narrow peaks and in dips. Those at the Fermi level are averaged over about 0.1 eV, so beside a steep edge they take in its tail.", "The rest of the states lies in shells that aren't named, such as most elements' outer s, or in no orbital, as between the atoms. Most metals' empty p shells aren't projected on, so their neighbours' counts and shares take in part of that weight.", "The d shell of Sc is wide enough to take in part of the neighbours' states, so its weight in the filled states and at the Fermi level can be too high.", "The remaining notes are on the crystal's structure and ground state.", "r²SCAN puts the magnetic metals Cr, Fe and Co too low in energy beside many of their compounds, so one that has been made can seem unstable, most of all where that element is among its competing phases.", "r²SCAN can give a metal moments that are too large, or that the real one lacks, and can choose the wrong order."], "structure": {"cell": {"a": 4.84, "c": 23.693}, "sites": [["Sc", "3a", 0, 0, 0], ["Sc", "3a", 0, 0, 0.1259], ["Sc", "3a", 0, 0, 0.5017], ["Ti", "3a", 0, 0, 0.6258], ["Co", "3a", 0, 0, 0.3133], ["Co", "3a", 0, 0, 0.8131], ["Co", "9b", 0.1656, 0.8344, 0.8979], ["Co", "9b", 0.1676, 0.8324, 0.3953]], "relaxed_in": "r²SCAN", "starting_structure": "a calculated one from the Alexandria database"}, "values": {"filled_shells": {"Sc 3d": {"electrons_per_atom": 2.0, "centre_eV": -2.29, "lower_mark_eV": -4.5, "upper_mark_eV": -0.5}, "Ti 3d": {"electrons_per_atom": 2.9, "centre_eV": -2.09, "lower_mark_eV": -4.2, "upper_mark_eV": -0.4}, "Co 3d": {"electrons_per_atom": 7.8, "centre_eV": -2.53, "lower_mark_eV": -4.2, "upper_mark_eV": -0.9}}, "states_at_the_fermi_level_per_eV_per_atom": 0.97, "mean_states_per_eV_per_atom_in_ranges_from_the_fermi_level": {"−1.5 to 0 eV": 0.91, "−0.3 to 0 eV": 1.08, "0 to 0.3 eV": 0.72, "0 to 1.5 eV": 1.21}, "shares_at_the_fermi_level_percent": {"Co 3d": 65, "Sc 3d": 12, "Ti 3d": 8, "the rest": 14}, "states_at_the_fermi_level_per_eV_per_atom_of_its_element": {"Sc 3d": 0.48, "Ti 3d": 0.98, "Co 3d": 0.95}}, "ground_state": {"method": "r²SCAN", "program": "our DFT code", "energy_above_hull_meV_per_atom": 21, "magnetic_order": "ferrimagnetic"}, "notes_on_the_results": {"notes": ["Within 1.5 eV of the Fermi level the density of states, per eV and atom and averaged over about 0.1 eV, is highest (1.94) at +0.90 eV. Within 1.5 eV of the Fermi level it is lowest (0.55) at −0.55 eV."]}, "run_times": {"this_property": ["Our DFT code, r²SCAN single point with density of states (12 atoms, 9×9×9 k-mesh, 16×16×16 k-mesh for the density of states, spin-polarised): 3.1 min on 16 vCPUs (AMD EPYC)."]}}